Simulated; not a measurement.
{"formula": "ScFe2Al4", "space_group": "I4/mmm", "property": "Bader charges", "method": {"name": "r²SCAN, with Bader's analysis of the density", "program": "our DFT code", "known_error": "In our tests on over 100 crystals, our DFT code's and VASP's mean charges of an element differed by 0.01 e in the median, and by about 0.3 e at most, in perchlorates, where our DFT code's match a calculation with all the electrons."}, "notes": ["Sites are numbered by element in the order of the structure's list, and are given only where an element's atoms differ by 0.05 e or more.", "A range is over the atoms of one site, which the magnetic order or its distortion makes unlike.", "A Bader charge is not an oxidation state: in a salt it's usually smaller, and in an alloy it also counts how the atoms share the space.", "Our own script averages the atoms' charges, and gives any maximum of the density on a bond between two like atoms of a non-metal or metalloid to those atoms.", "Electrons between the atoms, as in an electride, count as an atom's unless the density has a maximum there.", "The remaining notes are on the crystal's structure and ground state.", "r²SCAN puts the magnetic metals Cr, Fe and Co too low in energy beside many of their compounds, so one that has been made can seem unstable, most of all where that element is among its competing phases.", "r²SCAN can give a metal moments that are too large, or that the real one lacks, and can choose the wrong order."], "caution": "The crystal's structure or ground state is in some doubt; see the notes after the results.", "structure": {"cell": {"a": 6.446, "c": 5.011}, "sites": [["Sc", "2a", 0, 0, 0], ["Fe", "4d", 0, 0.5, 0.25], ["Al", "8h", 0.3002, 0.3002, 0]], "relaxed_in": "r²SCAN", "starting_structure": "a calculated one from the Alexandria database"}, "values": {"mean_charges_e": {"Sc": 1.34, "Fe": -0.87, "Al": 0.1}, "charges_of_unlike_sites_e": {"Fe": {"from": -0.96, "to": -0.79}, "Al": {"from": 0.04, "to": 0.17}}, "mean_basin_volumes_Å3": {"Sc": 11.7, "Fe": 16.7, "Al": 14.7}}, "ground_state": {"method": "r²SCAN", "program": "our DFT code", "energy_above_hull_meV_per_atom": 88, "magnetic_order": "ferrimagnetic", "kind_of_order_is_decided_in_this_method": false}, "notes_on_the_results": {"notes": ["The remaining notes are on the crystal's structure and ground state.", "The magnetic order is undecided, since the lowest states are too close to rank with confidence.", "In its magnetic order, a distortion shifts atoms by up to 0.03 Å, which is averaged out in the structure that is given."]}, "run_times": {"this_property": ["Our DFT code, r²SCAN single point with Bader charges (14 atoms, 432 k-points, spin-polarised): 45 s on 16 vCPUs (Intel Xeon)."]}}